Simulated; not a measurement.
{"series": "A surface atom desorbs with its end groups (the earlier steps: 1 × Br₂ on one cation; what leaves with it: Br)", "what_changes": "the surface and its site", "about": "These values are gathered from the members' own records, and the series may have further members that aren't given here. A pair of members is compared in the methods that have both. The methods disagree on it if two put it in opposite orders, each by more than any stated margin, and it's otherwise too close to tell if one is within that margin. Signs are counted likewise. A percentage is null where the mean size is within the margin. Agreement between methods doesn't show that they're right.", "quantities": [{"quantity": "the largest rise on the whole way from the reactants to the products, any desorption included, in eV", "methods_and_checks": ["Plane-wave PAW DFT on slabs in the DFT code, with no zero-point terms. A learned potential proposed the structures, r²SCAN+rVV10 converged them, and any other method is a single point on those. This sort of step hasn't been checked against measurements. Where 17 saddles from the same search were set against experiments, mostly for small molecules on silicon and metals, r²SCAN+rVV10's energy from the gas was off by 0.38 eV on average (70% of their mean size), and too low in 16. RPBE has no dispersion term, so can put a state that dispersion binds, as it does a large adsorbed molecule, far too high. The methods' agreement is therefore also counted without it."], "members": [{"member": "bare GaP(110); Ga", "note": "Its own record lists a doubt.", "r²SCAN+rVV10": 3.17, "HSE06-D3(BJ)": 3.38, "rev-vdW-DF2": 2.51, "RPBE": 2.46}, {"member": "bare GaSb(110); Ga", "r²SCAN+rVV10": 2.07, "HSE06-D3(BJ)": 2.31, "rev-vdW-DF2": 1.43, "RPBE": 1.33}, {"member": "bare InAs(110); In", "note": "Its own record lists a doubt.", "r²SCAN+rVV10": 2.54, "HSE06-D3(BJ)": 2.84, "rev-vdW-DF2": 1.8, "RPBE": 1.91}, {"member": "bare InP(110); In", "note": "Its own record lists a doubt.", "r²SCAN+rVV10": 2.83, "HSE06-D3(BJ)": 3.15, "rev-vdW-DF2": 2.14, "RPBE": 2.07}, {"member": "bare In₀.₅Ga₀.₅As(110); Ga", "note": "No path was found."}, {"member": "bare In₀.₅Ga₀.₅As(110); In", "note": "Its own record lists a doubt.", "r²SCAN+rVV10": 2.74, "HSE06-D3(BJ)": 3.01, "rev-vdW-DF2": 1.95, "RPBE": 1.75}], "agreement": {"margin": 0.03, "all methods but RPBE": {"on_each_member's_sign": {"agree": 5, "disagree": 0}, "on_each_pair's_order": {"agree": 10, "disagree": 0}}, "all methods": {"on_each_member's_sign": {"agree": 5, "disagree": 0}, "on_each_pair's_order": {"agree": 9, "disagree": 1}}, "HSE06-D3(BJ) against r²SCAN+rVV10": {"on_each_member's_sign": {"agree": 5, "disagree": 0}, "on_each_pair's_order": {"agree": 10, "disagree": 0}, "mean_difference": 0.268, "mean_absolute_difference_as_percent_of_the_mean_size": 10.0, "mean_absolute_difference_in_changes_between_members_as_percent_of_their_mean_size": 11.2}, "rev-vdW-DF2 against r²SCAN+rVV10": {"on_each_member's_sign": {"agree": 5, "disagree": 0}, "on_each_pair's_order": {"agree": 10, "disagree": 0}, "mean_difference": -0.704, "mean_absolute_difference_as_percent_of_the_mean_size": 26.4, "mean_absolute_difference_in_changes_between_members_as_percent_of_their_mean_size": 15.3}, "RPBE against r²SCAN+rVV10": {"on_each_member's_sign": {"agree": 5, "disagree": 0}, "on_each_pair's_order": {"agree": 9, "disagree": 1}, "mean_difference": -0.766, "mean_absolute_difference_as_percent_of_the_mean_size": 28.7, "mean_absolute_difference_in_changes_between_members_as_percent_of_their_mean_size": 30.9}}}, {"quantity": "the reaction energy, in eV", "methods_and_checks": ["Plane-wave PAW DFT on slabs in the DFT code, with no zero-point terms. A learned potential proposed the structures, r²SCAN+rVV10 converged them, and any other method is a single point on those. This sort of step hasn't been checked against measurements. Where 17 saddles from the same search were set against experiments, mostly for small molecules on silicon and metals, r²SCAN+rVV10's energy from the gas was off by 0.38 eV on average (70% of their mean size), and too low in 16. RPBE has no dispersion term, so can put a state that dispersion binds, as it does a large adsorbed molecule, far too high. The methods' agreement is therefore also counted without it."], "members": [{"member": "bare GaP(110); Ga", "note": "Its own record lists a doubt.", "r²SCAN+rVV10": 3.17, "HSE06-D3(BJ)": 3.38, "rev-vdW-DF2": 2.39, "RPBE": 1.74}, {"member": "bare GaSb(110); Ga", "r²SCAN+rVV10": 2.07, "HSE06-D3(BJ)": 2.31, "rev-vdW-DF2": 1.43, "RPBE": 0.87}, {"member": "bare InAs(110); In", "note": "Its own record lists a doubt.", "r²SCAN+rVV10": 2.54, "HSE06-D3(BJ)": 2.84, "rev-vdW-DF2": 1.8, "RPBE": 1.14}, {"member": "bare InP(110); In", "note": "Its own record lists a doubt.", "r²SCAN+rVV10": 2.83, "HSE06-D3(BJ)": 3.15, "rev-vdW-DF2": 2.1, "RPBE": 1.44}, {"member": "bare In₀.₅Ga₀.₅As(110); Ga", "note": "Its own record lists a doubt.", "r²SCAN+rVV10": 3.0, "HSE06-D3(BJ)": 3.25, "rev-vdW-DF2": 2.2, "RPBE": 1.62}, {"member": "bare In₀.₅Ga₀.₅As(110); In", "note": "Its own record lists a doubt.", "r²SCAN+rVV10": 2.74, "HSE06-D3(BJ)": 3.01, "rev-vdW-DF2": 1.95, "RPBE": 1.26}], "agreement": {"margin": 0.03, "all methods but RPBE": {"on_each_member's_sign": {"agree": 6, "disagree": 0}, "on_each_pair's_order": {"agree": 15, "disagree": 0}}, "all methods": {"on_each_member's_sign": {"agree": 6, "disagree": 0}, "on_each_pair's_order": {"agree": 15, "disagree": 0}}, "HSE06-D3(BJ) against r²SCAN+rVV10": {"on_each_member's_sign": {"agree": 6, "disagree": 0}, "on_each_pair's_order": {"agree": 15, "disagree": 0}, "mean_difference": 0.265, "mean_absolute_difference_as_percent_of_the_mean_size": 9.7, "mean_absolute_difference_in_changes_between_members_as_percent_of_their_mean_size": 10.8}, "rev-vdW-DF2 against r²SCAN+rVV10": {"on_each_member's_sign": {"agree": 6, "disagree": 0}, "on_each_pair's_order": {"agree": 15, "disagree": 0}, "mean_difference": -0.747, "mean_absolute_difference_as_percent_of_the_mean_size": 27.4, "mean_absolute_difference_in_changes_between_members_as_percent_of_their_mean_size": 14.6}, "RPBE against r²SCAN+rVV10": {"on_each_member's_sign": {"agree": 6, "disagree": 0}, "on_each_pair's_order": {"agree": 15, "disagree": 0}, "mean_difference": -1.38, "mean_absolute_difference_as_percent_of_the_mean_size": 50.6, "mean_absolute_difference_in_changes_between_members_as_percent_of_their_mean_size": 22.4}}}]}